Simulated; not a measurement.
{"material": "amorphous Ca₀.₉Si₀.₁O₁.₁ on 4H-SiC", "family": "amorphous insulators on GaN and silicon carbide", "design": {"channel": "4H-SiC", "host": "Ca", "guest": "Si", "share": 0.1, "nitrogen": 0}, "what": "one periodic stack of amorphous Ca₀.₉Si₀.₁O₁.₁ and 4H-SiC(0001), with two interfaces", "formula": "Ca45C120H24O67Si125", "method": "Quenched from the melt with the learned potential PET-MAD, and partly relaxed in r²SCAN with the channel's inner planes held. The barriers use this stack's line-up, HSE06 edges for the channel, and dielectric-dependent PBE0 edges for the vibrating glass. The channel is two mirrored halves, whose backs are capped with hydrogen and face each other across a gap.", "check_against_measurements": {"summary": "Barriers for holes were compared with 18 photoemission values from three groups, mostly of simple oxides on GaN. A change of insulator within one group's values was 0.63 eV off, against 1.03 eV for predicting no change, but among the metal oxides alone it was hardly better than predicting no change. Barriers for electrons failed the same check (1.6 eV off, no better than no change), and oxynitrides, the interface's own dipole and the other properties are unchecked.", "properties": {"barrier for holes": {"bar": "missed, with an error in a change of 0.63 eV, where 0.5 was allowed and predicting no change gives 1.03", "least_change_taken_as_resolved": "0.65 eV"}}, "failed": {"barrier for electrons": "an error in a change of 1.63 eV, against a bar of 0.50 and 1.60 for predicting no change"}}, "known_limit": "Against 12 measured cases on GaN and SiC, ten of this method's conduction edges were within about 0.8 eV, as often high as low. MgO's was about 3 eV too low, and that of an oxide of Al and Ti 1.5 eV too high. So a change in the barrier for electrons between insulators was no better than predicting none.", "caveats": ["By our own rule, a cell is partly crystallised if its cations' strongest Bragg peak is over half a perfect crystal's. Glassy ones have 0.15 to 0.4 of it, and some lie between.", "The hybrid's gaps of these glasses can miss those of real films by about 2 eV either way. Silica's is 9.9 eV against a measured 8.9 (Afanas'ev and Stesmans, 2000), and MgO's barriers on GaN are 2.3 eV for holes and 0.1 for electrons, against a measured 1.2 and 2.8 (Supardan and colleagues, 2019)."], "quench_ps": 13.8, "partly_crystallised": false, "strongest_bragg_peak_of_the_cations": 0.264, "barriers_ev": {"electrons": -0.638, "holes": 2.772}, "r2scan_gap_at_one_k_point_ev": 0.274, "largest_force_left_ev_angstrom": 0.061, "structure_from_learned_potential": {"lattice_angstrom": [[9.228, 5.328, 0.0], [-9.228, 5.328, 0.0], [0.0, 0.0, 54.309]], "sites_fractional": [["Si", 0.0, 0.5014, 0.5019], ["Si", 0.1673, 0.8334, 0.5056], ["Si", 0.0019, 0.0032, 0.5051], ["Si", 0.1712, 0.3403, 0.5046], ["Si", 0.3359, 0.6712, 0.5049], ["Si", 0.332, 0.1668, 0.5054], ["Si", 0.5032, 0.5033, 0.5057], ["Si", 0.6673, 0.837, 0.5063], ["Si", 0.5035, 0.0078, 0.5068], ["Si", 0.6708, 0.3392, 0.5036], ["Si", 0.8344, 0.6723, 0.5019], ["Si", 0.8371, 0.1693, 0.5052], ["C", 0.168, 0.6685, 0.4928], ["C", 0.334, 0.0009, 0.4939], ["C", 0.1678, 0.1702, 0.4933], ["C", 0.3384, 0.5053, 0.4931], ["C", 0.5025, 0.8395, 0.494], ["C", 0.5015, 0.335, 0.4938], ["C", 0.6667, 0.6705, 0.4931], ["C", 0.8341, 0.0013, 0.4935], ["C", 0.6701, 0.1719, 0.4937], ["C", 0.8338, 0.5038, 0.4915], ["C", 0.0031, 0.8372, 0.4928], ["C", 0.002, 0.3356, 0.4926], ["Si", 0.1674, 0.6674, 0.4581], ["Si", 0.3335, 0.9999, 0.4589], ["Si", 0.1667, 0.1671, 0.4585], ["Si", 0.3345, 0.501, 0.4585], ["Si", 0.5006, 0.8348, 0.459], ["Si", 0.4999, 0.3333, 0.4586], ["Si", 0.6659, 0.6676, 0.4583], ["Si", 0.8331, 0.9999, 0.4587], ["Si", 0.6668, 0.1671, 0.4586], ["Si", 0.8329, 0.5001, 0.4573], ["Si", 0.001, 0.8346, 0.4581], ["Si", 0.0004, 0.3332, 0.458], ["C", 0.1667, 0.5, 0.4467], ["C", 0.3333, 0.8333, 0.4467], ["C", 0.1667, 1.0, 0.4467], ["C", 0.3333, 0.3333, 0.4467], ["C", 0.5, 0.6667, 0.4467], ["C", 0.5, 0.1667, 0.4467], ["C", 0.6667, 0.5, 0.4467], ["C", 0.8333, 0.8333, 0.4467], ["C", 0.6667, 1.0, 0.4467], ["C", 0.8333, 0.3333, 0.4467], ["C", 0.0, 0.6667, 0.4467], ["C", 0.0, 0.1667, 0.4467], ["Si", 0.1667, 0.5, 0.4119], ["Si", 0.3333, 0.8333, 0.4119], ["Si", 0.1667, 1.0, 0.4119], ["Si", 0.3333, 0.3333, 0.4119], ["Si", 0.5, 0.6667, 0.4119], ["Si", 0.5, 0.1667, 0.4119], ["Si", 0.6667, 0.5, 0.4119], ["Si", 0.8333, 0.8333, 0.4119], ["Si", 0.6667, 1.0, 0.4119], ["Si", 0.8333, 0.3333, 0.4119], ["Si", 0.0, 0.6667, 0.4119], ["Si", 0.0, 0.1667, 0.4119], ["C", 0.1667, 0.6667, 0.4003], ["C", 0.3333, 0.0, 0.4003], ["C", 0.1667, 0.1667, 0.4003], ["C", 0.3333, 0.5, 0.4003], ["C", 0.5, 0.8333, 0.4003], ["C", 0.5, 0.3333, 0.4003], ["C", 0.6667, 0.6667, 0.4003], ["C", 0.8333, 0.0, 0.4003], ["C", 0.6667, 0.1667, 0.4003], ["C", 0.8333, 0.5, 0.4003], ["C", 0.0, 0.8333, 0.4003], ["C", 0.0, 0.3333, 0.4003], ["Si", 0.1667, 0.6667, 0.3655], ["Si", 0.3333, 0.0, 0.3655], ["Si", 0.1667, 0.1667, 0.3655], ["Si", 0.3333, 0.5, 0.3655], ["Si", 0.5, 0.8333, 0.3655], ["Si", 0.5, 0.3333, 0.3655], ["Si", 0.6667, 0.6667, 0.3655], ["Si", 0.8333, 0.0, 0.3655], ["Si", 0.6667, 0.1667, 0.3655], ["Si", 0.8333, 0.5, 0.3655], ["Si", 0.0, 0.8333, 0.3655], ["Si", 0.0, 0.3333, 0.3655], ["C", 1.0, 0.5, 0.354], ["C", 0.1667, 0.8333, 0.354], ["C", 0.0, 0.0, 0.354], ["C", 0.1667, 0.3333, 0.354], ["C", 0.3333, 0.6667, 0.354], ["C", 0.3333, 0.1667, 0.354], ["C", 0.5, 0.5, 0.354], ["C", 0.6667, 0.8333, 0.354], ["C", 0.5, 1.0, 0.354], ["C", 0.6667, 0.3333, 0.354], ["C", 0.8333, 0.6667, 0.354], ["C", 0.8333, 0.1667, 0.354], ["Si", 1.0, 0.5, 0.3192], ["Si", 0.1667, 0.8333, 0.3192], ["Si", 0.0, 0.0, 0.3192], ["Si", 0.1667, 0.3333, 0.3192], ["Si", 0.3333, 0.6667, 0.3192], ["Si", 0.3333, 0.1667, 0.3192], ["Si", 0.5, 0.5, 0.3192], ["Si", 0.6667, 0.8333, 0.3192], ["Si", 0.5, 1.0, 0.3192], ["Si", 0.6667, 0.3333, 0.3192], ["Si", 0.8333, 0.6667, 0.3192], ["Si", 0.8333, 0.1667, 0.3192], ["C", 0.1667, 0.6667, 0.3075], ["C", 0.3333, 0.0, 0.3075], ["C", 0.1667, 0.1667, 0.3075], ["C", 0.3333, 0.5, 0.3075], ["C", 0.5, 0.8333, 0.3075], ["C", 0.5, 0.3333, 0.3075], ["C", 0.6667, 0.6667, 0.3075], ["C", 0.8333, 0.0, 0.3075], ["C", 0.6667, 0.1667, 0.3075], ["C", 0.8333, 0.5, 0.3075], ["C", 0.0, 0.8333, 0.3075], ["C", 0.0, 0.3333, 0.3075], ["H", 0.1667, 0.6667, 0.2878], ["H", 0.3333, 0.0, 0.2878], ["H", 0.1667, 0.1667, 0.2878], ["H", 0.3333, 0.5, 0.2878], ["H", 0.5, 0.8333, 0.2878], ["H", 0.5, 0.3333, 0.2878], ["H", 0.6667, 0.6667, 0.2878], ["H", 0.8333, 0.0, 0.2878], ["H", 0.6667, 0.1667, 0.2878], ["H", 0.8333, 0.5, 0.2878], ["H", 0.0, 0.8333, 0.2878], ["H", 0.0, 0.3333, 0.2878], ["Si", 0.998, 0.4978, 0.0012], ["Si", 0.1646, 0.8326, 0.9982], ["Si", 0.0022, 0.0023, 0.9982], ["Si", 0.1725, 0.3374, 0.0012], ["Si", 0.3356, 0.6663, 0.0008], ["Si", 0.3344, 0.1721, 0.9992], ["Si", 0.504, 0.503, 0.0012], ["Si", 0.6691, 0.8341, 0.9986], ["Si", 0.4986, 0.9981, 0.9978], ["Si", 0.6689, 0.3335, 0.0002], ["Si", 0.8345, 0.6701, 0.9992], ["Si", 0.8341, 0.1658, 0.0002], ["C", 0.1667, 0.6662, 0.0107], ["C", 0.3332, 0.0008, 0.0102], ["C", 0.1675, 0.1689, 0.0114], ["C", 0.3361, 0.5018, 0.0129], ["C", 0.5011, 0.8344, 0.0109], ["C", 0.5036, 0.3352, 0.0113], ["C", 0.6687, 0.6693, 0.0117], ["C", 0.8347, 0.0009, 0.0109], ["C", 0.6661, 0.1646, 0.011], ["C", 0.8336, 0.5011, 0.0119], ["C", 0.002, 0.836, 0.011], ["C", 0.0018, 0.3327, 0.0117], ["Si", 0.1666, 0.6671, 0.0461], ["Si", 0.3331, 1.0, 0.0455], ["Si", 0.1665, 0.1665, 0.0462], ["Si", 0.3339, 0.5004, 0.047], ["Si", 0.5004, 0.8339, 0.0459], ["Si", 0.5008, 0.3335, 0.0463], ["Si", 0.6673, 0.6675, 0.0462], ["Si", 0.8335, 0.9999, 0.0459], ["Si", 0.666, 0.1656, 0.0461], ["Si", 0.8331, 0.5005, 0.0465], ["Si", 0.0007, 0.8343, 0.0458], ["Si", 0.0002, 0.3328, 0.0466], ["C", 0.1667, 0.5, 0.0579], ["C", 0.3333, 0.8333, 0.0579], ["C", 0.1667, 1.0, 0.0579], ["C", 0.3333, 0.3333, 0.0579], ["C", 0.5, 0.6667, 0.0579], ["C", 0.5, 0.1667, 0.0579], ["C", 0.6667, 0.5, 0.0579], ["C", 0.8333, 0.8333, 0.0579], ["C", 0.6667, 1.0, 0.0579], ["C", 0.8333, 0.3333, 0.0579], ["C", 0.0, 0.6667, 0.0579], ["C", 0.0, 0.1667, 0.0579], ["Si", 0.1667, 0.5, 0.0927], ["Si", 0.3333, 0.8333, 0.0927], ["Si", 0.1667, 1.0, 0.0927], ["Si", 0.3333, 0.3333, 0.0927], ["Si", 0.5, 0.6667, 0.0927], ["Si", 0.5, 0.1667, 0.0927], ["Si", 0.6667, 0.5, 0.0927], ["Si", 0.8333, 0.8333, 0.0927], ["Si", 0.6667, 1.0, 0.0927], ["Si", 0.8333, 0.3333, 0.0927], ["Si", 0.0, 0.6667, 0.0927], ["Si", 0.0, 0.1667, 0.0927], ["C", 0.1667, 0.6667, 0.1043], ["C", 0.3333, 0.0, 0.1043], ["C", 0.1667, 0.1667, 0.1043], ["C", 0.3333, 0.5, 0.1043], ["C", 0.5, 0.8333, 0.1043], ["C", 0.5, 0.3333, 0.1043], ["C", 0.6667, 0.6667, 0.1043], ["C", 0.8333, 0.0, 0.1043], ["C", 0.6667, 0.1667, 0.1043], ["C", 0.8333, 0.5, 0.1043], ["C", 0.0, 0.8333, 0.1043], ["C", 0.0, 0.3333, 0.1043], ["Si", 0.1667, 0.6667, 0.1391], ["Si", 0.3333, 0.0, 0.1391], ["Si", 0.1667, 0.1667, 0.1391], ["Si", 0.3333, 0.5, 0.1391], ["Si", 0.5, 0.8333, 0.1391], ["Si", 0.5, 0.3333, 0.1391], ["Si", 0.6667, 0.6667, 0.1391], ["Si", 0.8333, 0.0, 0.1391], ["Si", 0.6667, 0.1667, 0.1391], ["Si", 0.8333, 0.5, 0.1391], ["Si", 0.0, 0.8333, 0.1391], ["Si", 0.0, 0.3333, 0.1391], ["C", 1.0, 0.5, 0.1506], ["C", 0.1667, 0.8333, 0.1506], ["C", 0.0, 0.0, 0.1506], ["C", 0.1667, 0.3333, 0.1506], ["C", 0.3333, 0.6667, 0.1506], ["C", 0.3333, 0.1667, 0.1506], ["C", 0.5, 0.5, 0.1506], ["C", 0.6667, 0.8333, 0.1506], ["C", 0.5, 1.0, 0.1506], ["C", 0.6667, 0.3333, 0.1506], ["C", 0.8333, 0.6667, 0.1506], ["C", 0.8333, 0.1667, 0.1506], ["Si", 1.0, 0.5, 0.1854], ["Si", 0.1667, 0.8333, 0.1854], ["Si", 0.0, 0.0, 0.1854], ["Si", 0.1667, 0.3333, 0.1854], ["Si", 0.3333, 0.6667, 0.1854], ["Si", 0.3333, 0.1667, 0.1854], ["Si", 0.5, 0.5, 0.1854], ["Si", 0.6667, 0.8333, 0.1854], ["Si", 0.5, 1.0, 0.1854], ["Si", 0.6667, 0.3333, 0.1854], ["Si", 0.8333, 0.6667, 0.1854], ["Si", 0.8333, 0.1667, 0.1854], ["C", 0.1667, 0.6667, 0.1971], ["C", 0.3333, 0.0, 0.1971], ["C", 0.1667, 0.1667, 0.1971], ["C", 0.3333, 0.5, 0.1971], ["C", 0.5, 0.8333, 0.1971], ["C", 0.5, 0.3333, 0.1971], ["C", 0.6667, 0.6667, 0.1971], ["C", 0.8333, 0.0, 0.1971], ["C", 0.6667, 0.1667, 0.1971], ["C", 0.8333, 0.5, 0.1971], ["C", 0.0, 0.8333, 0.1971], ["C", 0.0, 0.3333, 0.1971], ["H", 0.1667, 0.6667, 0.2168], ["H", 0.3333, 0.0, 0.2168], ["H", 0.1667, 0.1667, 0.2168], ["H", 0.3333, 0.5, 0.2168], ["H", 0.5, 0.8333, 0.2168], ["H", 0.5, 0.3333, 0.2168], ["H", 0.6667, 0.6667, 0.2168], ["H", 0.8333, 0.0, 0.2168], ["H", 0.6667, 0.1667, 0.2168], ["H", 0.8333, 0.5, 0.2168], ["H", 0.0, 0.8333, 0.2168], ["H", 0.0, 0.3333, 0.2168], ["O", 0.8267, 0.6449, 0.9166], ["Ca", 0.8369, 0.8362, 0.5605], ["Ca", 0.7341, 0.5473, 0.7134], ["Ca", 0.8485, 0.1749, 0.7305], ["Ca", 0.1963, 0.4423, 0.6143], ["O", 0.5179, 0.027, 0.5366], ["O", 0.6731, 0.2015, 0.8234], ["O", 0.3662, 0.524, 0.93], ["Ca", 0.0614, 0.4016, 0.7756], ["O", 0.5471, 0.4414, 0.6859], ["O", 0.1754, 0.3542, 0.5341], ["Ca", 0.0227, 0.1959, 0.5595], ["Si", 0.048, 0.7091, 0.7563], ["O", 0.9648, 0.0432, 0.914], ["Ca", 0.9595, 0.6576, 0.6636], ["Ca", 0.3444, 0.5066, 0.5593], ["Ca", 0.2775, 0.7819, 0.6149], ["O", 0.2775, 0.9716, 0.5977], ["O", 0.8419, 0.19, 0.9691], ["Ca", 0.0343, 0.191, 0.943], ["O", 0.4115, 0.5395, 0.6418], ["O", 0.6726, 0.836, 0.969], ["O", 0.191, 0.4444, 0.6875], ["O", 0.3352, 0.1873, 0.9698], ["O", 0.7491, 0.2158, 0.6393], ["Ca", 0.5829, 0.5793, 0.9069], ["O", 0.9439, 0.324, 0.8151], ["O", 0.3393, 0.6462, 0.9702], ["O", 0.9941, 0.0615, 0.7309], ["O", 0.814, 0.2009, 0.7697], ["O", 0.5095, 0.5003, 0.5355], ["Ca", 0.6556, 0.3409, 0.6641], ["O", 0.5953, 0.4343, 0.8791], ["Ca", 0.1925, 0.3108, 0.7244], ["O", 0.6456, 0.8195, 0.9111], ["O", 0.8935, 0.5691, 0.5726], ["O", 0.326, 0.3405, 0.5888], ["O", 0.6888, 0.3287, 0.9698], ["Ca", 0.322, 0.0198, 0.9497], ["Ca", 0.289, 0.6502, 0.6645], ["Ca", 0.8729, 0.1226, 0.6111], ["O", 0.6475, 0.0145, 0.5906], ["Ca", 0.7168, 0.1984, 0.5639], ["Ca", 0.8537, 0.4391, 0.6102], ["Ca", 0.7767, 0.0611, 0.8024], ["O", 0.8345, 0.7694, 0.6857], ["O", 0.4314, 0.9037, 0.6469], ["O", 0.9931, 0.0161, 0.5867], ["Ca", 0.3121, 0.3313, 0.668], ["O", 0.0434, 0.3801, 0.7355], ["O", 0.8352, 0.673, 0.9698], ["Ca", 0.8337, 0.8307, 0.7435], ["Ca", 0.1629, 0.9001, 0.7171], ["O", 0.0991, 0.5772, 0.6355], ["O", 0.9536, 0.6876, 0.7303], ["Ca", 0.1444, 0.6423, 0.5598], ["O", 0.0033, 0.9974, 0.5351], ["O", 0.8401, 0.9114, 0.7838], ["O", 0.3285, 0.1634, 0.5351], ["Si", 0.3468, 0.5034, 0.9587], ["Ca", 0.4871, 0.3188, 0.5604], ["Ca", 0.0809, 0.5616, 0.7124], ["Ca", 0.7899, 0.4474, 0.8953], ["Ca", 0.6585, 0.0126, 0.6601], ["O", 0.0023, 0.0121, 0.9686], ["O", 0.6982, 0.3718, 0.5357], ["O", 0.1976, 0.7343, 0.7446], ["O", 0.0814, 0.2247, 0.6379], ["O", 0.6411, 0.4708, 0.8042], ["O", 0.9753, 0.5028, 0.5324], ["Ca", 0.9689, 0.3248, 0.6663], ["Ca", 0.5225, 0.1055, 0.6138], ["O", 0.1805, 0.7796, 0.6843], ["O", 0.6212, 0.3094, 0.5912], ["O", 0.4863, 0.5036, 0.9711], ["O", 0.6663, 0.8313, 0.5364], ["O", 0.2105, 0.0959, 0.6907], ["Ca", 0.4839, 0.4574, 0.7754], ["Ca", 0.6179, 0.3649, 0.8428], ["O", 0.9758, 0.4734, 0.9708], ["O", 0.834, 0.6592, 0.5328], ["O", 0.2423, 0.3187, 0.7664], ["O", 0.4919, 0.9893, 0.9675], ["Ca", 0.183, 0.9923, 0.5609], ["O", 0.0567, 0.8592, 0.7662], ["Ca", 0.5147, 0.8187, 0.9425], ["O", 0.1611, 0.8219, 0.968], ["Ca", 0.8359, 0.8415, 0.9388], ["O", 0.3314, 0.674, 0.5348], ["O", 0.3106, 0.6552, 0.586], ["O", 0.8457, 0.1735, 0.5347], ["Ca", 0.5178, 0.4214, 0.617], ["O", 0.964, 0.3205, 0.5887], ["Ca", 0.9722, 0.6418, 0.9446], ["Ca", 0.8074, 0.9994, 0.8868], ["Si", 0.8302, 0.2593, 0.8389], ["O", 0.7416, 0.533, 0.6382], ["Si", 0.8304, 0.3294, 0.9582], ["Ca", 0.0719, 0.0759, 0.7714], ["O", 0.667, 0.6028, 0.7521], ["O", 0.8668, 0.4595, 0.6867], ["O", 0.9612, 0.578, 0.776], ["O", 0.8239, 0.1119, 0.688], ["Ca", 0.6348, 0.6327, 0.6622], ["Ca", 0.7688, 0.3541, 0.791], ["Ca", 0.9675, 0.0135, 0.6888], ["Si", 0.8458, 0.5249, 0.5448], ["Ca", 0.8184, 0.6875, 0.7903], ["O", 0.1585, 0.821, 0.5355], ["Ca", 0.5045, 0.8549, 0.5615], ["Ca", 0.194, 0.1274, 0.6129], ["O", 0.8545, 0.355, 0.9295], ["Ca", 0.3055, 0.0031, 0.6648], ["O", 0.833, 0.3756, 0.8585], ["O", 0.1959, 0.3645, 0.9703], ["O", 0.4131, 0.2128, 0.6405], ["O", 0.8274, 0.1141, 0.8491]]}, "structure_after_r2scan": {"lattice_angstrom": [[9.228, 5.328, 0.0], [-9.228, 5.328, 0.0], [0.0, 0.0, 54.309]], "sites_fractional": [["Si", 0.9984, 0.4983, 0.502], ["Si", 0.1656, 0.8314, 0.5052], ["Si", 0.9996, 0.9996, 0.505], ["Si", 0.1673, 0.3351, 0.5046], ["Si", 0.3323, 0.6664, 0.505], ["Si", 0.3301, 0.1641, 0.5052], ["Si", 0.5012, 0.5008, 0.506], ["Si", 0.6657, 0.834, 0.5059], ["Si", 0.5005, 0.0038, 0.5065], ["Si", 0.668, 0.3347, 0.5033], ["Si", 0.8329, 0.6678, 0.5021], ["Si", 0.8345, 0.1663, 0.5052], ["C", 0.166, 0.6658, 0.493], ["C", 0.3326, 0.9989, 0.4938], ["C", 0.1658, 0.1668, 0.4933], ["C", 0.3355, 0.5013, 0.4935], ["C", 0.4996, 0.8353, 0.4942], ["C", 0.4997, 0.3329, 0.4939], ["C", 0.6656, 0.6674, 0.4934], ["C", 0.8325, 0.9991, 0.4935], ["C", 0.6676, 0.168, 0.4937], ["C", 0.8321, 0.5002, 0.4917], ["C", 0.0006, 0.8338, 0.493], ["C", 0.9997, 0.3328, 0.4927], ["Si", 0.1671, 0.6669, 0.4581], ["Si", 0.3332, 0.9995, 0.4588], ["Si", 0.1663, 0.1665, 0.4585], ["Si", 0.3341, 0.5004, 0.4586], ["Si", 0.5, 0.834, 0.4589], ["Si", 0.4996, 0.3331, 0.4585], ["Si", 0.6658, 0.667, 0.4584], ["Si", 0.833, 0.9997, 0.4586], ["Si", 0.6664, 0.1665, 0.4585], ["Si", 0.8327, 0.4996, 0.4573], ["Si", 0.0005, 0.834, 0.4581], ["Si", 0.0, 0.3328, 0.4581], ["C", 0.1667, 0.5, 0.4467], ["C", 0.3333, 0.8333, 0.4467], ["C", 0.1667, 1.0, 0.4467], ["C", 0.3333, 0.3333, 0.4467], ["C", 0.5, 0.6667, 0.4467], ["C", 0.5, 0.1667, 0.4467], ["C", 0.6667, 0.5, 0.4467], ["C", 0.8333, 0.8333, 0.4467], ["C", 0.6667, 1.0, 0.4467], ["C", 0.8333, 0.3333, 0.4467], ["C", 0.0, 0.6667, 0.4467], ["C", 0.0, 0.1667, 0.4467], ["Si", 0.1667, 0.5, 0.4119], ["Si", 0.3333, 0.8333, 0.4119], ["Si", 0.1667, 1.0, 0.4119], ["Si", 0.3333, 0.3333, 0.4119], ["Si", 0.5, 0.6667, 0.4119], ["Si", 0.5, 0.1667, 0.4119], ["Si", 0.6667, 0.5, 0.4119], ["Si", 0.8333, 0.8333, 0.4119], ["Si", 0.6667, 1.0, 0.4119], ["Si", 0.8333, 0.3333, 0.4119], ["Si", 0.0, 0.6667, 0.4119], ["Si", 0.0, 0.1667, 0.4119], ["C", 0.1667, 0.6667, 0.4003], ["C", 0.3333, 0.0, 0.4003], ["C", 0.1667, 0.1667, 0.4003], ["C", 0.3333, 0.5, 0.4003], ["C", 0.5, 0.8333, 0.4003], ["C", 0.5, 0.3333, 0.4003], ["C", 0.6667, 0.6667, 0.4003], ["C", 0.8333, 0.0, 0.4003], ["C", 0.6667, 0.1667, 0.4003], ["C", 0.8333, 0.5, 0.4003], ["C", 0.0, 0.8333, 0.4003], ["C", 0.0, 0.3333, 0.4003], ["Si", 0.1667, 0.6667, 0.3655], ["Si", 0.3333, 0.0, 0.3655], ["Si", 0.1667, 0.1667, 0.3655], ["Si", 0.3333, 0.5, 0.3655], ["Si", 0.5, 0.8333, 0.3655], ["Si", 0.5, 0.3333, 0.3655], ["Si", 0.6667, 0.6667, 0.3655], ["Si", 0.8333, 0.0, 0.3655], ["Si", 0.6667, 0.1667, 0.3655], ["Si", 0.8333, 0.5, 0.3655], ["Si", 0.0, 0.8333, 0.3655], ["Si", 0.0, 0.3333, 0.3655], ["C", 1.0, 0.5, 0.354], ["C", 0.1667, 0.8333, 0.354], ["C", 0.0, 0.0, 0.354], ["C", 0.1667, 0.3333, 0.354], ["C", 0.3333, 0.6667, 0.354], ["C", 0.3333, 0.1667, 0.354], ["C", 0.5, 0.5, 0.354], ["C", 0.6667, 0.8333, 0.354], ["C", 0.5, 1.0, 0.354], ["C", 0.6667, 0.3333, 0.354], ["C", 0.8333, 0.6667, 0.354], ["C", 0.8333, 0.1667, 0.354], ["Si", 1.0, 0.5, 0.3192], ["Si", 0.1667, 0.8333, 0.3192], ["Si", 0.0, 0.0, 0.3192], ["Si", 0.1667, 0.3333, 0.3192], ["Si", 0.3333, 0.6667, 0.3192], ["Si", 0.3333, 0.1667, 0.3192], ["Si", 0.5, 0.5, 0.3192], ["Si", 0.6667, 0.8333, 0.3192], ["Si", 0.5, 1.0, 0.3192], ["Si", 0.6667, 0.3333, 0.3192], ["Si", 0.8333, 0.6667, 0.3192], ["Si", 0.8333, 0.1667, 0.3192], ["C", 0.1667, 0.6667, 0.3075], ["C", 0.3333, 0.0, 0.3075], ["C", 0.1667, 0.1667, 0.3075], ["C", 0.3333, 0.5, 0.3075], ["C", 0.5, 0.8333, 0.3075], ["C", 0.5, 0.3333, 0.3075], ["C", 0.6667, 0.6667, 0.3075], ["C", 0.8333, 0.0, 0.3075], ["C", 0.6667, 0.1667, 0.3075], ["C", 0.8333, 0.5, 0.3075], ["C", 0.0, 0.8333, 0.3075], ["C", 0.0, 0.3333, 0.3075], ["H", 0.1667, 0.6667, 0.2878], ["H", 0.3333, 0.0, 0.2878], ["H", 0.1667, 0.1667, 0.2878], ["H", 0.3333, 0.5, 0.2878], ["H", 0.5, 0.8333, 0.2878], ["H", 0.5, 0.3333, 0.2878], ["H", 0.6667, 0.6667, 0.2878], ["H", 0.8333, 0.0, 0.2878], ["H", 0.6667, 0.1667, 0.2878], ["H", 0.8333, 0.5, 0.2878], ["H", 0.0, 0.8333, 0.2878], ["H", 0.0, 0.3333, 0.2878], ["Si", 0.9969, 0.4966, 0.0013], ["Si", 0.1636, 0.8317, 0.9982], ["Si", 0.0007, 0.0009, 0.9985], ["Si", 0.17, 0.3354, 0.0016], ["Si", 0.334, 0.6646, 0.0009], ["Si", 0.333, 0.1709, 0.9992], ["Si", 0.5023, 0.5016, 0.0011], ["Si", 0.6681, 0.8329, 0.999], ["Si", 0.4979, 0.9973, 0.9981], ["Si", 0.6678, 0.3324, 0.0004], ["Si", 0.8334, 0.6682, 0.9994], ["Si", 0.8329, 0.1648, 0.0006], ["C", 0.1658, 0.6653, 0.0106], ["C", 0.3322, 0.9999, 0.0101], ["C", 0.1662, 0.1675, 0.0115], ["C", 0.3348, 0.5004, 0.0129], ["C", 0.4998, 0.8329, 0.0109], ["C", 0.5024, 0.3343, 0.0112], ["C", 0.6675, 0.6674, 0.0116], ["C", 0.8337, 0.9999, 0.0111], ["C", 0.6652, 0.1637, 0.0112], ["C", 0.8328, 0.5001, 0.0119], ["C", 0.0009, 0.8345, 0.011], ["C", 0.0005, 0.3319, 0.0119], ["Si", 0.1664, 0.6668, 0.0461], ["Si", 0.3328, 0.9998, 0.0455], ["Si", 0.1662, 0.1662, 0.0462], ["Si", 0.3338, 0.5002, 0.047], ["Si", 0.5001, 0.8335, 0.0459], ["Si", 0.5008, 0.3335, 0.0462], ["Si", 0.667, 0.667, 0.0462], ["Si", 0.8334, 0.9998, 0.046], ["Si", 0.6657, 0.1654, 0.0461], ["Si", 0.8329, 0.5003, 0.0464], ["Si", 0.0005, 0.834, 0.0457], ["Si", 1.0, 0.3326, 0.0467], ["C", 0.1667, 0.5, 0.0579], ["C", 0.3333, 0.8333, 0.0579], ["C", 0.1667, 1.0, 0.0579], ["C", 0.3333, 0.3333, 0.0579], ["C", 0.5, 0.6667, 0.0579], ["C", 0.5, 0.1667, 0.0579], ["C", 0.6667, 0.5, 0.0579], ["C", 0.8333, 0.8333, 0.0579], ["C", 0.6667, 1.0, 0.0579], ["C", 0.8333, 0.3333, 0.0579], ["C", 0.0, 0.6667, 0.0579], ["C", 0.0, 0.1667, 0.0579], ["Si", 0.1667, 0.5, 0.0927], ["Si", 0.3333, 0.8333, 0.0927], ["Si", 0.1667, 1.0, 0.0927], ["Si", 0.3333, 0.3333, 0.0927], ["Si", 0.5, 0.6667, 0.0927], ["Si", 0.5, 0.1667, 0.0927], ["Si", 0.6667, 0.5, 0.0927], ["Si", 0.8333, 0.8333, 0.0927], ["Si", 0.6667, 1.0, 0.0927], ["Si", 0.8333, 0.3333, 0.0927], ["Si", 0.0, 0.6667, 0.0927], ["Si", 0.0, 0.1667, 0.0927], ["C", 0.1667, 0.6667, 0.1043], ["C", 0.3333, 0.0, 0.1043], ["C", 0.1667, 0.1667, 0.1043], ["C", 0.3333, 0.5, 0.1043], ["C", 0.5, 0.8333, 0.1043], ["C", 0.5, 0.3333, 0.1043], ["C", 0.6667, 0.6667, 0.1043], ["C", 0.8333, 0.0, 0.1043], ["C", 0.6667, 0.1667, 0.1043], ["C", 0.8333, 0.5, 0.1043], ["C", 0.0, 0.8333, 0.1043], ["C", 0.0, 0.3333, 0.1043], ["Si", 0.1667, 0.6667, 0.1391], ["Si", 0.3333, 0.0, 0.1391], ["Si", 0.1667, 0.1667, 0.1391], ["Si", 0.3333, 0.5, 0.1391], ["Si", 0.5, 0.8333, 0.1391], ["Si", 0.5, 0.3333, 0.1391], ["Si", 0.6667, 0.6667, 0.1391], ["Si", 0.8333, 0.0, 0.1391], ["Si", 0.6667, 0.1667, 0.1391], ["Si", 0.8333, 0.5, 0.1391], ["Si", 0.0, 0.8333, 0.1391], ["Si", 0.0, 0.3333, 0.1391], ["C", 1.0, 0.5, 0.1506], ["C", 0.1667, 0.8333, 0.1506], ["C", 0.0, 0.0, 0.1506], ["C", 0.1667, 0.3333, 0.1506], ["C", 0.3333, 0.6667, 0.1506], ["C", 0.3333, 0.1667, 0.1506], ["C", 0.5, 0.5, 0.1506], ["C", 0.6667, 0.8333, 0.1506], ["C", 0.5, 1.0, 0.1506], ["C", 0.6667, 0.3333, 0.1506], ["C", 0.8333, 0.6667, 0.1506], ["C", 0.8333, 0.1667, 0.1506], ["Si", 1.0, 0.5, 0.1854], ["Si", 0.1667, 0.8333, 0.1854], ["Si", 0.0, 0.0, 0.1854], ["Si", 0.1667, 0.3333, 0.1854], ["Si", 0.3333, 0.6667, 0.1854], ["Si", 0.3333, 0.1667, 0.1854], ["Si", 0.5, 0.5, 0.1854], ["Si", 0.6667, 0.8333, 0.1854], ["Si", 0.5, 1.0, 0.1854], ["Si", 0.6667, 0.3333, 0.1854], ["Si", 0.8333, 0.6667, 0.1854], ["Si", 0.8333, 0.1667, 0.1854], ["C", 0.1667, 0.6667, 0.1971], ["C", 0.3333, 0.0, 0.1971], ["C", 0.1667, 0.1667, 0.1971], ["C", 0.3333, 0.5, 0.1971], ["C", 0.5, 0.8333, 0.1971], ["C", 0.5, 0.3333, 0.1971], ["C", 0.6667, 0.6667, 0.1971], ["C", 0.8333, 0.0, 0.1971], ["C", 0.6667, 0.1667, 0.1971], ["C", 0.8333, 0.5, 0.1971], ["C", 0.0, 0.8333, 0.1971], ["C", 0.0, 0.3333, 0.1971], ["H", 0.1667, 0.6667, 0.2168], ["H", 0.3333, 0.0, 0.2168], ["H", 0.1667, 0.1667, 0.2168], ["H", 0.3333, 0.5, 0.2168], ["H", 0.5, 0.8333, 0.2168], ["H", 0.5, 0.3333, 0.2168], ["H", 0.6667, 0.6667, 0.2168], ["H", 0.8333, 0.0, 0.2168], ["H", 0.6667, 0.1667, 0.2168], ["H", 0.8333, 0.5, 0.2168], ["H", 0.0, 0.8333, 0.2168], ["H", 0.0, 0.3333, 0.2168], ["O", 0.8242, 0.6363, 0.9161], ["Ca", 0.8294, 0.8229, 0.5592], ["Ca", 0.6896, 0.4887, 0.7154], ["Ca", 0.7988, 0.1161, 0.7319], ["Ca", 0.1655, 0.4054, 0.614], ["O", 0.5117, 0.0185, 0.5366], ["O", 0.6249, 0.1526, 0.8251], ["O", 0.354, 0.5101, 0.93], ["Ca", 0.0051, 0.3432, 0.7774], ["O", 0.5075, 0.3855, 0.6874], ["O", 0.1656, 0.341, 0.5344], ["Ca", 0.01, 0.1819, 0.5594], ["Si", 0.9988, 0.6521, 0.7583], ["O", 0.9537, 0.0326, 0.9147], ["Ca", 0.9199, 0.6038, 0.6653], ["Ca", 0.3295, 0.4896, 0.5592], ["Ca", 0.2443, 0.7425, 0.6161], ["O", 0.2478, 0.9325, 0.598], ["O", 0.841, 0.1883, 0.9694], ["Ca", 0.0309, 0.1847, 0.9435], ["O", 0.3769, 0.4959, 0.6441], ["O", 0.6716, 0.8342, 0.9694], ["O", 0.1496, 0.3937, 0.6893], ["O", 0.3329, 0.1848, 0.9698], ["O", 0.7154, 0.1701, 0.6404], ["Ca", 0.5749, 0.5644, 0.9098], ["O", 0.8943, 0.2751, 0.8151], ["O", 0.3365, 0.643, 0.97], ["O", 0.944, 0.0018, 0.7332], ["O", 0.753, 0.1408, 0.7705], ["O", 0.5056, 0.4982, 0.5362], ["Ca", 0.6188, 0.2904, 0.6646], ["O", 0.58, 0.411, 0.8817], ["Ca", 0.1451, 0.2505, 0.7268], ["O", 0.6358, 0.8025, 0.9124], ["O", 0.8764, 0.5456, 0.5733], ["O", 0.3008, 0.3093, 0.589], ["O", 0.6877, 0.3272, 0.9699], ["Ca", 0.3235, 0.0201, 0.9498], ["Ca", 0.249, 0.6013, 0.6658], ["Ca", 0.8458, 0.0877, 0.6108], ["O", 0.6251, 0.9901, 0.5908], ["Ca", 0.7002, 0.179, 0.5634], ["Ca", 0.829, 0.4084, 0.6101], ["Ca", 0.7218, 0.0049, 0.8042], ["O", 0.7958, 0.7143, 0.6875], ["O", 0.3942, 0.8583, 0.6489], ["O", 0.9712, 0.9951, 0.5872], ["Ca", 0.2707, 0.282, 0.669], ["O", 0.994, 0.3199, 0.737], ["O", 0.8336, 0.6689, 0.9699], ["Ca", 0.7821, 0.7706, 0.7466], ["Ca", 0.1105, 0.8407, 0.718], ["O", 0.0644, 0.5355, 0.637], ["O", 0.9062, 0.6332, 0.7324], ["Ca", 0.1413, 0.6462, 0.5596], ["O", 0.9995, 0.9918, 0.5352], ["O", 0.789, 0.855, 0.7862], ["O", 0.3268, 0.1603, 0.5351], ["Si", 0.3404, 0.4978, 0.9588], ["Ca", 0.4854, 0.3149, 0.5595], ["Ca", 0.038, 0.5044, 0.7142], ["Ca", 0.7845, 0.4366, 0.8961], ["Ca", 0.624, 0.9618, 0.6588], ["O", 0.9993, 0.009, 0.9689], ["O", 0.693, 0.362, 0.5357], ["O", 0.1501, 0.6803, 0.7468], ["O", 0.0515, 0.1848, 0.639], ["O", 0.5945, 0.4214, 0.8064], ["O", 0.974, 0.4984, 0.5328], ["Ca", 0.9294, 0.2714, 0.6672], ["Ca", 0.4942, 0.0699, 0.6133], ["O", 0.1401, 0.7284, 0.686], ["O", 0.5953, 0.2796, 0.5922], ["O", 0.4827, 0.5019, 0.9708], ["O", 0.6642, 0.8284, 0.5362], ["O", 0.1657, 0.0428, 0.6923], ["Ca", 0.4346, 0.4051, 0.7782], ["Ca", 0.5792, 0.3228, 0.8466], ["O", 0.9739, 0.4715, 0.9707], ["O", 0.8325, 0.6505, 0.5332], ["O", 0.194, 0.2575, 0.7684], ["O", 0.4911, 0.9884, 0.9679], ["Ca", 0.1795, 0.9899, 0.5601], ["O", 0.0028, 0.7971, 0.7697], ["Ca", 0.5127, 0.8183, 0.944], ["O", 0.1601, 0.8219, 0.9679], ["Ca", 0.8313, 0.8346, 0.9406], ["O", 0.3237, 0.6638, 0.5352], ["O", 0.2815, 0.6205, 0.5873], ["O", 0.8394, 0.169, 0.5349], ["Ca", 0.4844, 0.378, 0.618], ["O", 0.9388, 0.2897, 0.5903], ["Ca", 0.9723, 0.6401, 0.945], ["Ca", 0.7927, 0.9728, 0.888], ["Si", 0.7852, 0.2111, 0.8395], ["O", 0.7062, 0.4879, 0.6401], ["Si", 0.8287, 0.3268, 0.9584], ["Ca", 0.0228, 0.0167, 0.7741], ["O", 0.6158, 0.5417, 0.7537], ["O", 0.8271, 0.4049, 0.6885], ["O", 0.9118, 0.5179, 0.7775], ["O", 0.7785, 0.0537, 0.6889], ["Ca", 0.5954, 0.5789, 0.6645], ["Ca", 0.7116, 0.2973, 0.7922], ["Ca", 0.9216, 0.9568, 0.6913], ["Si", 0.8403, 0.5131, 0.5448], ["Ca", 0.7765, 0.6355, 0.794], ["O", 0.1577, 0.8208, 0.5353], ["Ca", 0.4971, 0.8412, 0.5597], ["Ca", 0.1649, 0.0914, 0.6131], ["O", 0.8489, 0.3483, 0.9296], ["Ca", 0.2681, 0.9568, 0.6659], ["O", 0.7946, 0.3298, 0.8591], ["O", 0.1905, 0.3604, 0.9706], ["O", 0.3775, 0.1679, 0.6417], ["O", 0.7861, 0.0659, 0.8484]]}, "definitions": "The barrier for holes is the channel's valence edge less the insulator's, and that for electrons is the insulator's conduction edge less the channel's. By our own rule, the glass's valence edge passes over one filled level for every 20 anions, which in oxides usually puts it 0.2 to 0.7 eV under the highest, and with nitrogen can put it further. Its conduction edge passes over up to as many empty levels that are spread over fewer than ten atoms.", "run_times": ["r²SCAN and HSE06 on the channel's crystal (8 atoms): 8 s on 16 vCPUs (Intel Xeon).", "melt, quench and vibrations of the glass with PET-MAD, 6 runs (111 atoms): 1,901 to 1,991 s each on 4 vCPUs (AMD EPYC).", "r²SCAN relaxation of the glass in the DFT code, 6 runs (111 atoms): 88 to 778 s each on 16 vCPUs (AMD EPYC, Intel Xeon).", "levels of the glass in the DFT code, once with HSE06 and twice with dielectric-dependent PBE0, 6 runs (111 atoms): 280 to 540 s each on 16 vCPUs (AMD EPYC, Intel Xeon).", "melt and quench of the insulator on the channel with PET-MAD, 10 runs (285 atoms): 1,334 to 2,200 s each on 16 vCPUs (AMD EPYC).", "r²SCAN relaxation of the stack in the DFT code, 10 runs (381 atoms): 243 to 805 s each on 16 vCPUs (Intel Xeon)."]}